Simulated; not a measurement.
{"formula": "Ag3Ga2Al2", "space_group": "C2/m", "property": "relaxed structure and formation energy", "method": {"name": "r²SCAN", "program": "dft", "known_error": "On alloys and other crystals with few anions or none in our tests, it missed measured formation enthalpies by 0.05 eV per atom and volumes by 1.5% on average. Its competing phases and elements may have used any of our builds. Put on one zero, their energies agreed within 0.13 meV per atom in nine of ten, but about one magnetic run in fifty ended in another state."}, "notes": ["A learned potential took the relaxation's first steps, and DFT finished it. No distortion of lower symmetry was looked for, except any that an order of spins or orbitals brings, so the crystal may be unstable against one.", "The hull is built from a list of measured and predicted phases of these elements, in the same method. Most of those were relaxed by a learned potential and then loosely by DFT, which in a few left the potential's cell as it was.", "In our tests the cohesive energies of 22 transition metals missed by 0.4 eV per atom on average, and a compound carries its elements' errors in proportion.", "The states at the Fermi level are averaged over about 0.1 eV.", "A label such as Ag1 counts that element's sites, in the structure's order.", "The formation energy is relative to fcc Ag, α-Ga and fcc Al.", "Our list of phases has no other structure of this formula, so none was compared."], "values": {"formation_energy_eV_per_atom": 0.039, "energy_above_hull_meV_per_atom": 75, "cohesive_energy_eV_per_atom": 3.03, "band_gap_eV": 0.0, "states_at_fermi_level_per_eV_per_atom": 0.21, "unenhanced_sommerfeld_coefficient_mJ_per_K2_per_mol_of_atoms": 0.5, "density_g_per_cm3": 6.87, "volume_Å3_per_atom": 17.86, "magnetic_order": "none", "dimensions_of_bonding": 3, "is_polar": false, "nearest_neighbours_Å": {"Ga–Ga": 2.57, "Ag–Al": 2.66, "Ag–Ga": 2.67}, "neighbours": {"Ag1": "4 Al at 2.66 Å, 4 Ga (2 at 2.68 and 2 at 3.05 Å) and 2 Ag at 2.90 Å", "Ag2": "4 Ga (2 at 2.67, 1 at 2.83 and 1 at 3.22 Å), 4 Al (1 at 2.70, 2 at 2.83 and 1 at 3.04 Å) and 3 Ag (2 at 2.83 and 1 at 2.90 Å)", "Ga": "1 Ga at 2.57 Å, 6 Ag at 2.67 to 3.22 Å and 3 Al (2 at 2.85 and 1 at 2.91 Å)", "Al": "6 Ag at 2.66 to 3.04 Å, 3 Ga (2 at 2.85 and 1 at 2.91 Å) and 1 Al at 2.98 Å"}, "lowest_mixture_of_other_formulas": [{"formula": "AgAl", "space_group": "Pmmn", "share_of_atoms": 0.429, "formation_energy_eV_per_atom": -0.043, "structure_is_from": "Alexandria"}, {"formula": "Ag3Al", "space_group": "R3", "share_of_atoms": 0.286, "formation_energy_eV_per_atom": -0.064, "structure_is_from": "the Materials Project"}, {"formula": "Ga", "share_of_atoms": 0.286}], "energy_above_that_mixture_meV_per_atom": 75}, "structure": {"cell": {"a": 12.139, "b": 4.402, "c": 5.131, "beta": 114.2}, "sites": [["Ag", "2a", 0, 0, 0], ["Ag", "4i", 0.2585, 0, 0.3365], ["Ga", "4i", 0.1147, 0, 0.6519], ["Al", "4i", 0.3749, 0, 0.9863]], "relaxed_in": "r²SCAN", "before_relaxation": {"source": "a calculated one from the Alexandria database", "space_group": "C2/m", "cell": {"a": 12.385, "b": 4.415, "c": 5.183, "beta": 113.86}, "sites": [["Ag", "2a", 0, 0, 0], ["Ag", "4i", 0.2567, 0, 0.3289], ["Ga", "4i", 0.1138, 0, 0.6425], ["Al", "4i", 0.3753, 0, 0.9837]]}}, "notes_on_the_results": {"notes": ["No lower state came from starting with parallel spins."]}, "run_times": {"relaxation_and_ground_state": ["The learned potential PET-MAD, first guess at the structure, which DFT may not use (7 atoms): 15 s on 4 vCPUs (AMD EPYC).", "r²SCAN single point, 4 runs (7 atoms): from 10 s (75 k-points, spin-polarised) to 18 s (256 k-points, spin-polarised, light settings) on 4 vCPUs (AMD EPYC), summing to 54 s.", "r²SCAN single point (7 atoms, 768 k-points): 9 s on 16 vCPUs (AMD EPYC).", "r²SCAN relaxation, 2 runs (7 atoms): 7 s (320 k-points, 5 steps) and 13 s (768 k-points, 4 steps) on 16 vCPUs (AMD EPYC).", "r²SCAN single point with band energies (7 atoms, 384 k-points, bands at 468 k-points): 13 s on 16 vCPUs (AMD EPYC).", "Together these used 16 vCPU-minutes."]}}